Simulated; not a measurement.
{"layers_of": "I", "formula": "I", "series": "Only the coverage changes.", "face": "γ-TiAl(110)", "about": "Part of a network of reactions for the thermal atomic layer deposition of TiAl on itself. The slab was cut from the crystal at rev-vdW-DF2's lattice (a = 2.808, c = 4.064 Å), and is 8.4 Å thick, with its lowest 57% of atoms held and Al outermost. Its indices are those of the usual four-atom cell, whose a is √2 times that one. In rev-vdW-DF2 it had the lowest surface energy, by only 1 to 3%, of 8 endings of 5 low-index faces that aren't polar, each in its smallest cell, at chemical potentials midway between those of the film's equilibria with its two neighbouring solids. In rev-vdW-DF2's tests of this slab with Cl, CO and an adatom, a finer k-mesh than the energies' moved an energy of adsorption by up to 0.02 eV (1.3%), a wider cell (where the site was the same) by 0.02 eV (1.4%), and more held layers by 0.09 eV (6.0%), where the percentages are of those energies' mean size. The film is taken to be this form of the crystal, though it may grow in another, or be amorphous. The clean slab has no moment in rev-vdW-DF2, but r²SCAN+rVV10 has a magnetic state that is 5 meV an atom lower, which isn't used.", "method": "Plane-wave PAW DFT in our DFT code. rev-vdW-DF2 made the structures and vibrations, from starts that learned potentials proposed, and r²SCAN+rVV10, optB88-vdW and RPBE are single points on those structures. optB88-vdW is close kin to rev-vdW-DF2, so their agreement shows little. RPBE has no dispersion, so it binds large fragments too weakly, to the slab and to each other. A star marks what is adsorbed. Energies are electronic, with no zero-point energy unless they say so. PET-MAD ran with D3 dispersion. The slab is Al48Ti36, with its lowest 48 atoms held, in a cell of 1.37 nm² by 25 Å, with a dipole correction. Its k-mesh is 2×2 shifted for structures and 3×3 for energies, which are extrapolated from a Gaussian smearing of 0.2 eV. Each energy had a search for lower electronic states. rev-vdW-DF2's also tested for a magnet, and the other methods have spin only where it found one. Each layer is the lowest that was found with every copy whole and touching the slab, and with no atom of the slab over about 1.8 Å from its site. It has to repeat with the cell, so an order that doesn't fit is missed. Copies may not come within bonding distance, of about 1.25 single bonds, except by metal, Si or B atoms, or as bare P. Nothing here tests a layer against breaking up, or against a compound of the film.", "known_errors": ["Against 9 binding energies of H, O and small molecules on Ru, Rh and Ir, derived from measurements, the mean absolute error was 0.33 eV (29% of the mean size) in rev-vdW-DF2, 0.49 (43%) in r²SCAN+rVV10, 0.33 (29%) in optB88-vdW and 0.29 (25%) in RPBE. In rev-vdW-DF2, all of them were too strong. RPBE's error is mostly that of NH₃ and two alkanes, which it binds too weakly or not at all. In rev-vdW-DF2, 7 differences between them of over 0.2 eV (0.61 on average) were 25% off, and 100% had the right sign. So rev-vdW-DF2 missed our pass mark (0.2 eV and 25%, with differences under 50% off and 85% right in sign). Trends between faces are barely tested. No measured case had a halogen, a precursor or a large ligand, or was on Mo or a compound.", "Against the 7 densest layers seen in vacuum on Ru and Rh, the mean absolute error was 0.10 of a layer (17% of the mean size) in rev-vdW-DF2, 0.14 (23%) in r²SCAN+rVV10, 0.10 (17%) in optB88-vdW and 0.08 (14%) in RPBE. Ours end where one more molecule binds by under 30 kT, partly at assumed temperatures, and Cl's and Br's were 56% and 31% too dense in rev-vdW-DF2, though slow sticking may limit the measured ones. Against 2 measured falls of binding with coverage on Ru, the mean absolute error was 0.18 eV (41% of the mean size) in rev-vdW-DF2, 0.15 (34%) in r²SCAN+rVV10, 0.18 (40%) in optB88-vdW and 0.07 (16%) in RPBE. So rev-vdW-DF2 met our pass mark (20% in the layers, and 0.2 eV and 50% in the falls). No measured case was of a large ligand, or on Mo or a compound.", "For 42 random fragments and faces, a search twice as long from another seed differed by 0.010 eV a copy on average over 216 counts (4% of their mean change with coverage), and 0.24 at worst, where no atom of the slab had moved by over 0.8 Å. Where one had, it was 0.037 eV a copy on average over 69 counts (11% of their mean change with coverage), and 0.23 at worst.", "In 54 random cases with no spin in the narrower cells, VASP's r²SCAN+rVV10 gave the changes in a copy's mean energy with coverage within 0.011 eV of this program's on average (2.4% of their mean size), and 0.05 eV at worst."], "search": "At each count the learned potential PET-MAD began 64 to 112 relaxations, of ordered and random arrangements and of changes to the lowest. Another learned potential also ranked the lowest, with short anneals. DFT relaxed up to 4 of each count, and a lower one may exist.", "reaction": "½ I2(g) → I*", "how_to_read": "A further copy's energy is the mean for those added since the row before. Structures have z from the clean slab's highest atom. Only the last listed copy vibrates, with everything else still, and it needn't be a typical one.", "clean_face_in_rev-vdW-DF2": {"sides_Å": [[12.19, 0.0], [-4.06, 11.23]], "repeats_of_its_smallest_cell": 12, "work_function_eV": 4.29, "highest_atoms_Å": "Ti 6.10 0.00 -1.32; Ti 2.03 0.00 -1.32; Ti 10.16 0.00 -1.32; Ti 6.09 2.81 -1.32; Ti 2.03 2.81 -1.32; Ti 10.16 2.81 -1.32; Ti 6.09 5.62 -1.32; Ti 2.03 5.62 -1.32; Ti -2.03 5.62 -1.32; Ti 6.09 8.43 -1.32; Ti 2.03 8.43 -1.32; Ti -2.03 8.42 -1.32; Al 8.13 1.40 0.00; Al 4.06 1.40 0.00; Al 0.00 1.40 0.00; Al 8.13 4.21 0.00; Al 4.06 4.21 0.00; Al 0.00 4.21 0.00; Al 8.13 7.02 0.00; Al 4.06 7.02 0.00; Al 0.00 7.02 0.00; Al 8.13 9.83 0.00; Al 4.06 9.83 0.00; Al 0.00 9.83 0.00"}, "layers": [{"copies": 1, "per_nm²": 0.7, "each_further_copy_eV": {"rev-vdW-DF2": -1.47, "r²SCAN+rVV10": -1.56, "optB88-vdW": -1.5, "RPBE": -1.19, "range": "0.37 eV, 26% of their mean size (0.09 eV without RPBE)", "signs": "agree"}, "in_rev-vdW-DF2": {"copies_by_their_bonds": {"I to 2 Al": 1}, "bonds_to_the_slab_Å": {"I–Al": "2.80"}, "mean_bader_charge_e": -0.71, "work_function_eV": 4.48, "largest_move_of_a_slab_atom_Å": 0.08, "the_last_copy's_wavenumbers_cm-1": "26 44 100", "structure_Å": "I -4.06 11.23 2.46"}}, {"copies": 3, "per_nm²": 2.2, "each_further_copy_eV": {"rev-vdW-DF2": -1.48, "r²SCAN+rVV10": -1.57, "optB88-vdW": -1.52, "RPBE": -1.16, "range": "0.41 eV, 29% of their mean size (0.09 eV without RPBE)", "signs": "agree"}, "mean_of_all_copies_eV": {"rev-vdW-DF2": -1.48, "r²SCAN+rVV10": -1.57, "optB88-vdW": -1.51, "RPBE": -1.17}, "in_rev-vdW-DF2": {"copies_by_their_bonds": {"I to 2 Al": 3}, "bonds_to_the_slab_Å": {"I–Al": "2.78 to 2.79"}, "to_the_nearest_other_copy_Å": "4.31 to 5.63", "mean_bader_charge_e": -0.7, "work_function_eV": 4.7, "largest_move_of_a_slab_atom_Å": 0.09, "the_last_copy's_wavenumbers_cm-1": "26 44 102", "structure_Å": "I 8.00 2.80 2.44; I 0.12 2.82 2.44; I 8.13 8.43 2.46"}}, {"copies": 5, "per_nm²": 3.7, "each_further_copy_eV": {"rev-vdW-DF2": -1.52, "r²SCAN+rVV10": -1.61, "optB88-vdW": -1.54, "RPBE": -1.07, "range": "0.54 eV, 38% of their mean size (0.09 eV without RPBE)", "signs": "agree"}, "mean_of_all_copies_eV": {"rev-vdW-DF2": -1.5, "r²SCAN+rVV10": -1.58, "optB88-vdW": -1.52, "RPBE": -1.13}, "in_rev-vdW-DF2": {"copies_by_their_bonds": {"I to 2 Al": 4, "I to 2 Al and 2 Ti": 1}, "bonds_to_the_slab_Å": {"I–Al": "2.77 to 2.83", "I–Ti": "3.12 to 3.13"}, "to_the_nearest_other_copy_Å": "4.35 to 4.90", "mean_bader_charge_e": -0.69, "work_function_eV": 4.71, "largest_move_of_a_slab_atom_Å": 0.35, "the_last_copy_is_bonded": "I to 2 Al and 2 Ti", "the_last_copy's_wavenumbers_cm-1": "48 62 80", "structure_Å": "I 4.01 2.83 2.45; I -4.08 11.27 2.46; I 4.20 8.45 2.43; I -0.16 8.38 2.44; I -1.99 4.22 1.58"}}, {"copies": 6, "per_nm²": 4.4, "mean_of_all_copies_eV": {"rev-vdW-DF2": -1.49, "r²SCAN+rVV10": -1.57, "optB88-vdW": -1.52, "RPBE": -1.11}, "in_rev-vdW-DF2": {"copies_by_their_bonds": {"I to 2 Al": 4, "I to 2 Al and 2 Ti": 1, "I to 1 Al": 1}, "bonds_to_the_slab_Å": {"I–Al": "2.59 to 3.20", "I–Ti": "2.91 to 2.92"}, "to_the_nearest_other_copy_Å": "3.70 to 4.63", "mean_bader_charge_e": -0.69, "work_function_eV": 4.88, "largest_move_of_a_slab_atom_Å": 1.17, "the_last_copy_is_bonded": "I to 2 Al", "the_last_copy's_wavenumbers_cm-1": "33 50 105", "structure_Å": "I -0.03 0.04 2.44; I 3.72 2.75 2.43; I 10.27 4.21 1.32; I -0.17 8.35 2.41; I 7.12 4.92 3.13; I 4.21 8.45 2.42"}}, {"copies": 7, "per_nm²": 5.1, "mean_of_all_copies_eV": {"rev-vdW-DF2": -1.48, "r²SCAN+rVV10": -1.55, "optB88-vdW": -1.51, "RPBE": -1.06}, "in_rev-vdW-DF2": {"copies_by_their_bonds": {"I to 2 Al": 5, "I to 2 Al and 2 Ti": 2}, "bonds_to_the_slab_Å": {"I–Al": "2.72 to 3.06", "I–Ti": "2.91 to 3.25"}, "to_the_nearest_other_copy_Å": "3.80 to 4.53", "mean_bader_charge_e": -0.68, "work_function_eV": 4.78, "largest_move_of_a_slab_atom_Å": 1.41, "the_last_copy_is_bonded": "I to 2 Al and 2 Ti", "the_last_copy's_wavenumbers_cm-1": "65 84 104", "structure_Å": "I 6.95 7.00 2.82; I -0.75 8.43 2.51; I 7.93 -0.12 2.36; I 4.07 2.95 2.36; I 10.08 4.13 1.67; I 0.06 0.07 2.45; I 2.57 7.08 1.24"}}, {"copies": 8, "per_nm²": 5.8, "mean_of_all_copies_eV": {"rev-vdW-DF2": -1.47, "r²SCAN+rVV10": -1.54, "optB88-vdW": -1.5, "RPBE": -1.02}, "in_rev-vdW-DF2": {"copies_by_their_bonds": {"I to 2 Al": 5, "I to 2 Al and 2 Ti": 2, "I to 1 Al": 1}, "bonds_to_the_slab_Å": {"I–Al": "2.61 to 3.20", "I–Ti": "2.81 to 3.07"}, "to_the_nearest_other_copy_Å": "3.55 to 4.38", "mean_bader_charge_e": -0.68, "work_function_eV": 4.91, "largest_move_of_a_slab_atom_Å": 1.49, "the_last_copy_is_bonded": "I to 1 Al", "the_last_copy's_wavenumbers_cm-1": "36 45 115", "structure_Å": "I 8.07 2.67 2.35; I 12.13 -0.04 2.43; I 3.84 2.88 2.30; I -0.79 8.45 2.62; I 7.02 6.89 2.84; I 2.40 10.20 1.37; I 2.60 6.65 1.31; I -0.26 4.20 2.84"}}, {"copies": 9, "per_nm²": 6.6, "mean_of_all_copies_eV": {"rev-vdW-DF2": -1.49, "r²SCAN+rVV10": -1.57, "optB88-vdW": -1.54, "RPBE": -1.04}, "in_rev-vdW-DF2": {"copies_by_their_bonds": {"I to 2 Al": 5, "I to 1 Al": 2, "I to 2 Al and 2 Ti": 1, "I to 1 Al and 2 Ti": 1}, "bonds_to_the_slab_Å": {"I–Al": "2.56 to 3.26", "I–Ti": "2.79 to 3.02"}, "to_the_nearest_other_copy_Å": "3.58 to 4.06", "mean_bader_charge_e": -0.67, "work_function_eV": 4.96, "largest_move_of_a_slab_atom_Å": 1.36, "the_last_copy_is_bonded": "I to 1 Al", "the_last_copy's_wavenumbers_cm-1": "36 54 124", "structure_Å": "I 4.06 2.81 2.29; I 6.92 6.64 2.77; I 8.11 2.77 2.31; I 1.62 10.17 1.28; I 2.44 6.68 1.28; I 0.00 2.84 2.31; I -2.86 10.22 2.77; I -0.94 6.69 3.22; I 4.99 10.17 3.22"}}, {"copies": 10, "per_nm²": 7.3, "mean_of_all_copies_eV": {"rev-vdW-DF2": -1.42, "r²SCAN+rVV10": -1.49, "optB88-vdW": -1.47, "RPBE": -0.95}, "in_rev-vdW-DF2": {"copies_by_their_bonds": {"I to 1 Al": 4, "I to 2 Al": 4, "I to 1 Al and 2 Ti": 1, "I to 2 Al and 2 Ti": 1}, "bonds_to_the_slab_Å": {"I–Al": "2.54 to 3.09", "I–Ti": "2.65 to 2.90"}, "to_the_nearest_other_copy_Å": "3.58 to 4.05", "mean_bader_charge_e": -0.66, "work_function_eV": 5.17, "largest_move_of_a_slab_atom_Å": 1.8, "the_last_copy_is_bonded": "I to 2 Al and 2 Ti", "the_last_copy's_wavenumbers_cm-1": "73 82 143", "structure_Å": "I -0.36 9.44 3.14; I 4.39 5.17 2.63; I 6.02 1.16 1.16; I 8.16 5.69 2.38; I 7.80 9.77 2.81; I 2.16 1.94 3.09; I 9.51 2.05 3.30; I 3.97 9.54 3.21; I -0.26 5.25 2.56; I 2.11 7.50 0.95"}}, {"copies": 12, "per_nm²": 8.8, "mean_of_all_copies_eV": {"rev-vdW-DF2": -1.22, "r²SCAN+rVV10": -1.32, "optB88-vdW": -1.22, "RPBE": -0.68}, "in_rev-vdW-DF2": {"copies_by_their_bonds": {"I to 2 Al and 2 Ti": 6, "I to 1 Al": 6}, "bonds_to_the_slab_Å": {"I–Al": "2.65 to 2.69", "I–Ti": "3.13"}, "to_the_nearest_other_copy_Å": "3.73", "mean_bader_charge_e": -0.62, "work_function_eV": 5.25, "largest_move_of_a_slab_atom_Å": 0.24, "the_last_copy_is_bonded": "I to 2 Al and 2 Ti", "the_last_copy's_wavenumbers_cm-1": "70 98 114", "structure_Å": "I 6.10 7.02 1.52; I 4.06 9.83 2.89; I 0.00 9.83 2.89; I 2.03 7.02 1.52; I 6.10 1.40 1.52; I 4.06 4.21 2.90; I 8.13 4.21 2.90; I 0.00 4.21 2.89; I 8.13 9.83 2.89; I -2.03 7.02 1.52; I 2.03 1.40 1.52; I 10.16 1.40 1.52"}}], "denser_layers": "With 13 copies DFT's relaxations left no such layer: one of the slab's atoms left its site (2 starts). So the last row is where the search ended, and a real layer may saturate before or after it.", "unevenness": "In rev-vdW-DF2 these counts lie above patches of a thinner and a denser layer: 8 (0.19 eV a cell). Either the copies gather into islands, or the denser layer rebuilds the face, or the cell or the search missed a lower arrangement.", "lower_structures": ["In rev-vdW-DF2, with 8 in the cell, a start in which one of the slab's atoms left its site ended 0.11 eV a cell lower, so that layer is at best metastable."], "whether_the_methods_agree_on_further_copies": {"margin_eV": 0.05, "on_each_member's_sign": {"agree": 3, "disagree": 0}, "on_each_pair's_order": {"agree": 0, "disagree": 1, "too_close_to_tell": 2}}, "doubts": ["Some of these results are doubtful; see the notes after them."], "notes_on_the_results": {"doubts": ["With 6, 7, 8, 9, 10 in the cell, atoms of the slab move by up to 1.8 Å, which the listed structures don't show. So those energies include a lifting of atoms or a rebuilding of the face, which wasn't searched for itself. They can lie several eV a cell above the lowest, so no further copy's energy is listed between such a row and the next."]}, "run_times": ["a search for a fragment's layers with the learned potential PET-MAD (98 atoms): 3,513 s on 16 vCPUs (AMD EPYC).", "anneals by molecular dynamics, and relaxations with a learned potential, and not DFT, 10 runs (85 to 97 atoms): 107 to 131 s each on one shared H100.", "relaxations with a learned potential, and not DFT, 10 runs (85 to 97 atoms): 1 to 3 s each on one shared H100.", "rev-vdW-DF2 relaxation of a slab in our DFT code, 37 runs (84 to 97 atoms): 24 to 534 s each on 16 vCPUs (AMD EPYC, Intel Xeon).", "rev-vdW-DF2 single point on a slab in our DFT code, with a search for lower electronic states, 11 runs (84 to 96 atoms): 22 to 496 s each on 16 vCPUs (AMD EPYC).", "r²SCAN+rVV10 single point on a slab in our DFT code, with a search for lower electronic states, 10 runs (84 to 96 atoms): 85 to 273 s each on 16 vCPUs (AMD EPYC, Intel Xeon).", "optB88-vdW single point on a slab in our DFT code, with a search for lower electronic states, 10 runs (84 to 96 atoms): 35 to 89 s each on 16 vCPUs (AMD EPYC).", "RPBE single point on a slab in our DFT code, with a search for lower electronic states, 10 runs (84 to 96 atoms): 26 to 82 s each on 16 vCPUs (AMD EPYC).", "rev-vdW-DF2 force constants of an adsorbate by finite differences in our DFT code, 9 runs (85 to 96 atoms): 77 to 138 s each on 16 vCPUs (AMD EPYC)."]}